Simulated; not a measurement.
{"formula": "Ti5NbPt2", "space_group": "P-4m2", "property": "magnetic moments under pressure", "method": {"name": "r²SCAN, from cells of slightly less and more volume with the shape and atoms relaxed, at 0 K", "program": "dft", "known_error": "In our tests of r²SCAN on three strongly magnetic metals, the net moment's fall with pressure was within 12% of the measured one in two of them, but three times too small in YFe₂, and in 29 crystals whose d ln m/d ln V was 1 or more, another meta-GGA found no magnetic order in half, and typically differed by a factor of two in the rest."}, "notes": ["The values leave out spin–orbit coupling."], "caution": "Some of these results are doubtful; see the notes after them.", "structure": {"cell": {"a": 5.087, "c": 4.991}, "sites": [["Ti", "1a", 0, 0, 0], ["Ti", "4k", 0.2508, 0.5, 0.2463], ["Nb", "1d", 0, 0, 0.5], ["Pt", "2g", 0, 0.5, 0.7491]], "relaxed_in": "r²SCAN", "starting_structure": "a calculated one from the Open Quantum Materials Database"}, "values": {"log_moment_slope_with_log_volume": 1.68, "hydrostatic_bulk_modulus_GPa": 176}, "ground_state": {"method": "r²SCAN", "program": "dft", "energy_above_hull_meV_per_atom": 0, "magnetic_order": "antiferromagnetic"}, "notes_on_the_results": {"notes": ["With 2% less and more volume (steps of 0.02 in ln V), and the shape and atoms relaxed, in the same magnetic order, the pressure changes by +3.66 and −3.36 GPa, which is a bulk modulus of 176 GPa. Each 1% of volume changes a by 0.35% and c by 0.29%.", "The integral of the spin density's size, which is 0.27 μB per atom, changes by −3.44% when squeezed and by +3.29% when stretched, so d ln m/d ln V is 1.68.", "Its elastic constants didn't settle whether the structure is mechanically stable, and these results are for it with its symmetry kept.", "The remaining notes are on the crystal's structure and ground state.", "DFT often gives a metal weak moments that the real one lacks, so this one's may not be real."]}, "run_times": {"this_property": ["r²SCAN relaxation in a fixed cell, 5 runs (8 atoms, 686 k-points, spin-polarised): from 27 s (1 step) to 60 s (4 steps) on 16 vCPUs (AMD EPYC), summing to 3.6 min."]}}